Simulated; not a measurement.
{"formula": "CuGaSe2", "space_group": "I-42d", "property": "relaxed structure and ground state", "method": {"name": "revPBE+D3", "program": "dft", "in_general": "The crystal is relaxed with density functional theory in a plane-wave PAW code, using revPBE+D3, with spin. That is revPBE, a GGA functional, with the D3(BJ) correction for dispersion forces. DFT starts from a learned potential's guess (PET-MAD or PET-OMat) where that lies near the starting structure, and from the starting structure too where the guess goes far. A few collinear magnetic orders are tried wherever a moment survives, and the relaxation keeps the starting symmetry unless such an order lowers it. All this is at 0 K, for perfectly ordered crystals, without zero-point energy, spin–orbit coupling or a Hubbard U."}, "values": {"volume_Å3_per_atom": 21.4, "density_g_per_cm3": 5.65, "formation_energy_eV_per_atom": -0.387, "band_gap_eV": 0.3, "least_direct_gap_eV": 0.3, "magnetic_order": "none"}, "structure": {"cell": {"a": 5.57, "c": 11.036}, "sites": [["Cu", "4a", 0, 0, 0], ["Ga", "4b", 0, 0, 0.5], ["Se", "8d", 0.2436, 0.25, 0.125]], "relaxed_in": "revPBE+D3", "starting_structure": "a measured one from the Crystallography Open Database", "before_relaxation": {"space_group": "I-42d", "cell": {"a": 5.619, "c": 11.026}, "sites": [["Cu", "4a", 0, 0, 0], ["Ga", "4b", 0, 0, 0.5], ["Se", "8d", 0.2506, 0.25, 0.125]]}}, "measured": ["Measured at 293 K: a = 5.619 Å and c = 11.026 Å (Souilah et al., Journal of Solid State Chemistry, 2010; COD 1563485). The relaxed volume is 1.6% smaller. In the measured cell, the relaxed fractional coordinates put every atom within 0.04 Å of its measured place."], "notes_on_the_results": {"notes": ["Relaxed CuGaSe₂: space group I-42d, 8 atoms in the primitive cell, 21.40 Å³ per atom, 5.65 g/cm³", "Neighbours: Cu has 4 Se at 2.38 Å [CuSe₄ tetrahedron]. Ga has 4 Se at 2.43 Å [GaSe₄ tetrahedron]. Se has 2 Cu at 2.38 Å and 2 Ga at 2.43 Å. The shortest Cu–Cu distance is 3.92 Å, Cu–Ga 3.92 Å and Ga–Ga 3.92 Å.", "Formation energy: −0.387 eV per atom, from fcc Cu (space group Fm-3m), α-Ga (space group Cmce) and trigonal Se (space group P3_121).", "Magnetism: no moments survive from a start with parallel spins.", "Band gap (revPBE+D3): 0.30 eV, direct, at Γ."]}, "run_times": {"this_calculation": ["revPBE+D3 single point, 5 runs (8 atoms): from 3 s (75 k-points, light settings) to 21 s (245 k-points) on 4 vCPUs (Intel Xeon), summing to 62 s.", "revPBE+D3 relaxation (8 atoms, 5×5×5 k-mesh, 5 steps): 31 s on 4 vCPUs (Intel Xeon).", "revPBE+D3 single point with band energies, 3 runs (8 atoms, 147 k-points): from 6 s (bands at 3 k-points) to 21 s (bands at 90 k-points) on 4 vCPUs (Intel Xeon), summing to 34 s.", "s-dftd3, D3 dispersion energies at several volumes (8 atoms): 1 s on 4 vCPUs (AMD EPYC).", "Together these used 8.5 vCPU-minutes."]}}